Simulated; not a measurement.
{"formula": "Cu2Al2TeS3", "space_group": "C2", "property": "point defect", "of": {"defect": "N on Te's site"}, "method": {"name": "HSE06 supercell at one k-point, with the atoms held where r²SCAN left them after a search in PBEsol, and corrected for its size", "program": "VASP 6.6.1, with our DFT code for the band gap and the permittivities, and pydefect 0.10.1 for the correction", "known_error": "Only two deep acceptors' levels were checked, which were 0.06 and 0.13 eV deeper than measured; it binds localised holes less deeply than our study in r²SCAN, by up to 2 eV in the widest gaps."}, "notes": ["Charges from +1 to −1 were calculated, in a supercell of 48 atoms whose images lie 10.2 Å apart. There, at one mean-value k-point, away from Γ, VASP relaxed eight defect structures with PBEsol, and then, with r²SCAN, the best at each charge that the defect held. A relaxation stops, often at its first step in the second functional, once it is predicted to gain under 4 meV more in the first or 8 meV in the second, and that gain is counted. One that runs out of steps may have up to 50 meV left. The size correction (after Kumagai and Oba) uses a static permittivity of 8.5 to 9.1 by axis.", "Only the nearest neighbours are listed, so longer bonds may be left out.", "The remaining notes are on the crystal's structure and ground state.", "r²SCAN puts Cu's and Ag's filled d levels too high, so such a compound's gap is typically 0.6 to 1.1 eV too narrow, and can close."], "caution": "Some of these results are doubtful; see the notes after them.", "structure": {"cell": {"a": 12.073, "b": 5.477, "c": 5.485, "beta": 116.09}, "sites": [["Cu", "4c", 0.1373, 0, 0.8612], ["Al", "4c", 0.1321, 0.5441, 0.4006], ["Te", "2a", 0, 0.2658, 0], ["S", "2b", 0, 0.7727, 0.5], ["S", "4c", 0.25, 0.2785, 0.7402]], "relaxed_in": "r²SCAN", "starting_structure": "a calculated one from the Open Quantum Materials Database"}, "values": {"host_band_gap_eV": 2.38, "stable_charges": [0, -1], "further_charges_may_be_stable": true, "transition_levels": [{"charges": "0/-1", "above_valence_band_eV": null, "below_conduction_band_eV": null}]}, "ground_state": {"method": "r²SCAN", "program": "our DFT code", "energy_above_hull_meV_per_atom": 46, "magnetic_order": "none"}, "notes_on_the_results": {"notes": ["VASP then ran HSE06 on two of the defect's structures and on the perfect cell, with the atoms held. Those are the states that were stable in r²SCAN or might become so, and the hybrid hasn't tested any other charge. The valence-band top is the perfect cell's highest level, moved by r²SCAN's step from its k-point to the true top, and the gap of 2.4 eV is HSE06's by our DFT code. These values leave out spin–orbit coupling, which hardly changes the ground state's gap.", "As the Fermi level rises through the gap, the defect's charge goes from 0 to −1. (0/−1) isn't settled: at a charge of 0, the study in r²SCAN, with self-interaction taken out, traps its hole, and the hybrid binds it less than that study does, and by under 0.6 eV if at all, on a structure from that study. It isn't known whether the defect can turn positive.", "Counting from the valence-band top, the study from r²SCAN's energies, in the same gap, has (0/−1) at 0.53 eV. That study's energy at a charge of 0 isn't plain r²SCAN's, whose self-interaction tends to spread a carrier. The trapped hole's energy is taken from its orbital, as calculated in the same structure without that carrier.", "At a charge of −1, it has 2 Al at 1.83 Å and 2 Cu at 2.02 Å, where Te had 2 Cu at 2.56 Å and 2 Al at 2.57 Å, and lies 0.4 Å off the site, and 2 Cu atoms have moved 0.8 Å towards the defect's site.", "With self-interaction taken out, the study in r²SCAN traps a hole 0.53 eV from the valence-band top, at a charge of 0. Methods can differ by half an eV or more on such a carrier, even on one structure.", "These further numbers aren't settled. A state at a charge of 0 isn't counted, since a carrier is bound less than in r²SCAN with its self-interaction taken out. If it is counted, then by HSE06's own states, at 0 and −1, (0/−1) lies 0.25 eV above the valence-band top.", "No starting structure put a second hole into the first one's distortion, so a state with two may lie lower than any here, which would deepen its level or add one."]}, "run_times": {"this_property": ["Our DFT code, r²SCAN single point (8 atoms, 60 k-points): 9 s on 4 vCPUs (AMD EPYC).", "Our DFT code, HSE06 single point with band energies (8 atoms, 60 k-points, bands at 4 k-points): 75 s on 16 vCPUs (AMD EPYC).", "Our DFT code, r²SCAN single point with band energies (8 atoms, 128 k-points, bands at 4 k-points): 7 s on 4 vCPUs (AMD EPYC).", "Our DFT code, r²SCAN DFPT Γ-point phonons, permittivity and Born charges with their ground state (8 atoms, 96 k-points, further k-points of its own for the field's response): 49 s on 16 vCPUs (AMD EPYC).", "pydefect, finite-size charge corrections, 13 runs: 2 to 3 s each on 4 vCPUs (AMD EPYC), summing to 32 s.", "Its runs, timed or not, include those on the perfect crystal, and the semilocal search for the defect's structures."]}}